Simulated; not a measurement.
{"formula": "C12H6F2N2O2", "space_group": "P-1", "property": "spin–orbit splittings at the band edges", "method": {"name": "r²SCAN with spin–orbit coupling", "program": "dft", "known_error": "In our tests on 11 semiconductors with no atom heavier than tellurium, r²SCAN's split-off energies were typically 5% under the measured ones (in Carrier and Wei, arXiv:cond-mat/0403409), while its gaps are usually too narrow, and its spin splittings have had only one test against measurement (Sakano et al., arXiv:1205.3005)."}, "notes": ["The bands, and so the gap, were made self-consistent with spin–orbit coupling, with no atom moved.", "The crystal has an inversion, which with time reversal keeps every level twofold, so no band's spins are split.", "Coordinates of k are in the reciprocal axes of the conventional cell.", "The remaining notes are on the crystal's structure and ground state.", "In a crystal of molecules, the gap in r²SCAN+rVV10 was typically 35 to 45% narrower than by G₀W₀ in our tests."], "values": {"r²SCAN_gap_without_the_coupling_eV": 3.09, "r²SCAN_gap_with_the_coupling_eV": 3.09, "valence_top_at": "zone-boundary point k = (0.5, −0.5, 0.5)", "conduction_bottom_at": "zone-boundary point k = (0, 0, 0.5)", "valence_spin_splitting_meV": 0, "valence_spin_splitting_coefficient_α_eV_Å": 0, "conduction_spin_splitting_meV": 0, "conduction_spin_splitting_coefficient_α_eV_Å": 0}, "structure": {"cell": {"a": 7.443, "b": 7.358, "c": 8.911, "alpha": 94.96, "beta": 93.92, "gamma": 95.36}, "sites": [["C", "2i", 0.0609, 0.1353, 0.2703], ["C", "2i", 0.0633, 0.2467, 0.0205], ["C", "2i", 0.0933, 0.6122, 0.2901], ["C", "2i", 0.0869, 0.3702, 0.757], ["C", "2i", 0.1242, 0.8864, 0.7296], ["C", "2i", 0.1273, 0.7781, 0.981], ["C", "2i", 0.1501, 0.1976, 0.1512], ["C", "2i", 0.1608, 0.3131, 0.8973], ["C", "2i", 0.2167, 0.842, 0.8615], ["C", "2i", 0.2304, 0.4177, 0.6718], ["C", "2i", 0.3463, 0.3299, 0.888], ["C", "2i", 0.3552, 0.1363, 0.327], ["H", "2i", 0.1926, 0.9371, 0.6361], ["H", "2i", 0.2073, 0.7468, 0.0796], ["H", "2i", 0.231, 0.4693, 0.5623], ["H", "2i", 0.363, 0.86, 0.8713], ["H", "2i", 0.4532, 0.3004, 0.9669], ["H", "2i", 0.5109, 0.4095, 0.7153], ["O", "2i", 0.1884, 0.0999, 0.3821], ["O", "2i", 0.3344, 0.2021, 0.1865], ["N", "2i", 0.2419, 0.595, 0.3299], ["N", "2i", 0.384, 0.3922, 0.7525], ["F", "2i", 0.4417, 0.9831, 0.3161], ["F", "2i", 0.4622, 0.2579, 0.4221]], "relaxed_in": "r²SCAN+rVV10", "starting_structure": "a measured one from the Crystallography Open Database"}, "ground_state": {"method": "r²SCAN+rVV10", "program": "dft", "energy_above_hull_meV_per_atom": 323, "magnetic_order": "none"}, "notes_on_the_results": {"notes": ["Without the coupling, neither edge is a threefold level that lies clear of the other bands, so no split-off energy is given.", "The remaining notes are on the crystal's structure and ground state.", "Its volume ends 8% smaller than in the measured structure from which it began. The calculation leaves out thermal and zero-point expansion."]}, "run_times": {"this_property": ["r²SCAN single point, 2 runs (48 atoms): 7 s (3×3×3 k-mesh) and 21 s (90 k-points) on 16 vCPUs (AMD EPYC).", "r²SCAN single point with band energies, 2 runs (48 atoms, 3×3×3 k-mesh): 12 s (bands at 44 k-points) and 24 s (bands at 108 k-points) on 16 vCPUs (AMD EPYC).", "r²SCAN+SOC single point with band energies (48 atoms, 3×3×3 k-mesh, with a search for the band edges over many further k-points): 29 s on 16 vCPUs (AMD EPYC).", "Together these used 25 vCPU-minutes."]}}